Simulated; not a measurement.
{"formula": "TiGe2", "space_group": "Fddd", "property": "orbital make-up of the electronic states", "method": {"name": "r²SCAN, with Löwdin's projections of the states", "program": "our DFT code", "known_error": "In our tests on 61 crystals, our DFT code and VASP agreed within 0.05 eV on a centre and 1 point on a share nine times in ten, but another choice of orbitals often changes a share by 10 to 60% of itself, and typically moves a centre by 0.1 eV, or by 0.3 for an early metal's d and 0.7 for a metal's p."}, "notes": ["Our DFT code projects the states on free atoms' orbitals, made orthogonal by Löwdin's method, and our own script averages over energy, so counts and shares are approximate.", "A shell's centre is the mean energy of the middle 80% of its filled states, over all its element's atoms, and its marks are the means around their 10% and 90% points. Its count includes its share of the bonds, so a formally empty shell has one too.", "Energies are from the Fermi level, and states are counted down to −17 eV. A shell may have gaps between its marks, so its centre is a mean and needn't be a level. Weight in a distant band can pull a mark far out, and the centre too.", "Densities of states are of both spins, and are converged to about 5%, except beside narrow peaks and in dips. Those at the Fermi level are averaged over about 0.1 eV, so beside a steep edge they take in its tail.", "The rest of the states lies in shells that aren't named, such as most elements' outer s, or in no orbital, as between the atoms. Most metals' empty p shells aren't projected on, so their neighbours' counts and shares take in part of that weight.", "The remaining notes are on the crystal's structure and ground state.", "A real form can lie above another if it is made at high pressure or temperature. DFT can also misrank two forms, as r²SCAN puts rutile above anatase, and hcp Co above bcc."], "caution": "The crystal's structure or ground state is in some doubt; see the notes after the results.", "values": {"filled_shells": {"Ti 3d": {"electrons_per_atom": 3.1, "centre_eV": -1.74, "lower_mark_eV": -5.8, "upper_mark_eV": -0.4}, "Ge 4s": {"electrons_per_atom": 1.4, "centre_eV": -8.52, "lower_mark_eV": -12.0, "upper_mark_eV": -3.4}, "Ge 4p": {"electrons_per_atom": 2.7, "centre_eV": -3.76, "lower_mark_eV": -9.4, "upper_mark_eV": -1.1}}, "states_at_the_fermi_level_per_eV_per_atom": 0.33, "mean_states_per_eV_per_atom_in_ranges_from_the_fermi_level": {"−1.5 to 0 eV": 0.6, "−0.3 to 0 eV": 0.4, "0 to 0.3 eV": 0.28, "0 to 1.5 eV": 0.47}, "shares_at_the_fermi_level_percent": {"Ti 3d": 69, "Ge 4p": 25, "Ge 4s": 3, "the rest": 3}, "states_at_the_fermi_level_per_eV_per_atom_of_its_element": {"Ti 3d": 0.68, "Ge 4s": 0.015, "Ge 4p": 0.12}}, "structure": {"origin_choice": 2, "cell": {"a": 5.037, "b": 8.624, "c": 8.744}, "sites": [["Ti", "8a", 0.125, 0.125, 0.125], ["Ge", "16f", 0.125, 0.457, 0.125]], "relaxed_in": "r²SCAN", "starting_structure": "a calculated one from the Materials Project"}, "ground_state": {"method": "r²SCAN", "program": "our DFT code", "energy_above_hull_meV_per_atom": 49, "magnetic_order": "none"}, "notes_on_the_results": {"notes": ["Within 1.5 eV of the Fermi level the density of states, per eV and atom and averaged over about 0.1 eV, is highest (0.81) at −1.30 eV. Within 1.5 eV of the Fermi level it is lowest (0.27) at +0.25 eV.", "The remaining notes are on the crystal's structure and ground state.", "Another structure of this formula, one built by analogy with a form of HfGe₂, in space group Cmcm, lies 10 meV per atom below the crystal."]}, "run_times": {"this_property": ["Our DFT code, r²SCAN single point with density of states (6 atoms, 9×9×9 k-mesh, 17×17×17 k-mesh for the density of states): 13 s on 16 vCPUs (AMD EPYC)."]}}